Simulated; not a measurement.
{"formula": "K2Cu(CO3)2", "space_group": "Fdd2", "property": "band gap", "method": {"name": "HSE06, without phonons or spin–orbit coupling", "program": "dft", "known_error": "In our tests on nine magnetic oxides of copper, HSE06's gap was always wider than the measured one, by 1.4 eV on average."}, "notes": ["The least direct gap is taken within one spin.", "HSE06's band edges were sought on its k-mesh, at points where the ground state's bands lie at or near their edges, and where its own levels pointed to a narrower gap. So a place that symmetry doesn't fix is usually taken from those bands, and is only rough.", "Excitations within a partly filled d shell can absorb light far below this gap.", "Coordinates of k are in the reciprocal axes of the conventional cell.", "The remaining notes are on the crystal's structure and ground state.", "r²SCAN can choose the wrong magnetic order, or give one to a crystal that really has none."], "values": {"band_gap_eV": 3.89, "gap_type": "between opposite spins", "valence_top_at": "near k = (0.58, 0.08, 0.03)", "conduction_bottom_at": "Γ", "least_direct_gap_eV": 4.06, "least_direct_gap_at": "near k = (0, 0, 0.67)", "sizes_of_the_largest_moments_within_atomic_spheres_μB": {"Cu": 0.74}}, "structure": {"cell": {"a": 11.368, "b": 17.724, "c": 6.112}, "sites": [["K", "16b", 0.0801, 0.2003, 0], ["Cu", "8a", 0, 0, 0.3068], ["C", "16b", 0.0816, 0.1268, 0.5096], ["O", "16b", 0.0617, 0.0892, 0.6798], ["O", "16b", 0.0815, 0.0957, 0.3165], ["O", "16b", 0.1, 0.1997, 0.5151]], "relaxed_in": "r²SCAN", "starting_structure": "a measured one from the Crystallography Open Database"}, "ground_state": {"method": "r²SCAN", "program": "dft", "energy_above_hull_meV_per_atom": 0, "band_gap_eV": 1.61, "magnetic_order": "ferromagnetic"}, "notes_on_the_results": {"notes": ["The valence top is in the majority spin, and the conduction bottom in the other."]}, "run_times": {"this_property": ["HSE06 single point with band energies (22 atoms, 24 k-points, bands at 2 k-points, spin-polarised): 94 s on 16 vCPUs (AMD EPYC)."]}}